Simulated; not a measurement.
{"material": "amorphous SiO₂/largely crystalline HfO₂ with an oxide layer of 75% P and 25% Ta", "family": "dipole layers between amorphous silica and largely crystalline hafnia", "design": {"dopant": "Ta", "codopant": "P", "share": 75}, "added_cations_1e14_per_cm2": {"P": 5.44, "Ta": 1.81}, "method": "Learned potentials made this structure. NEP89 quenched the two films, and PET-MAD relaxed them, and then, with every mass set to 25 u, melted the middle of the stack at 5000 K, held it at 3200 K for 4.5 ps, cooled it to 1400 K in 9 ps and then to 100 K, and relaxed it. r²SCAN at 500 eV (PAW, Γ point, dipole correction) then relaxed it for up to 12 steps, towards 0.12 eV/Å. Atoms tagged 0 stayed where the potentials put them, and those tagged 2 moved as one body. The undoped stacks' and crystalline oxides' values were calculated beforehand in the DFT code, with the same PAW files. A threshold shift is the vacuum step of a blank, which is the same stack with a layer of HfO₂, less this stack's. In trials with P alone, no chain of bonds joined the silica to the hafnia in 3 of 16 cells. The shift of such a cell is that of two separate faces with the oxide between them, and not of a bonded gate stack.", "check_against_measurements": "This method missed its check: for six elements, differences between mean shifts were 0.32 V off, where 0.25 was allowed and predicting no change gives 0.44. That supports a large change's direction, and not its size. The other quantities are unchecked.", "limits": "There is no silicon channel, gate metal or fixed charge, and the layer was put at the interface by hand. The potentials have no explicit long-range electrostatics. PET-MAD's energies favour large dipoles more than r²SCAN's do, so it probably exaggerates differences between layers. The slab's free faces can set its gap. The melt's height is fixed by an assumed volume for each oxide, which the added thickness mostly repeats.", "note": "This is one small glass. Its step scatters from glass to glass by 0.6 to 1.2 V, depending on the layer, so only the mean of many is a prediction. A state's shares are as the DFT code divides it among the atoms, and another division would give other shares.", "zero_of_the_shifts": "The blank only adds HfO₂ to HfO₂, which should shift nothing, yet its vacuum step lies 0.26 ± 0.05 V from that of the stack with no layer, for an unknown cause. So the zero of these shifts is unsure by about that much, and those from the blank were mostly more negative than the measured ones.", "r2SCAN": {"vacuum_step_hafnia_less_silica_eV": -1.042, "slab_gap_eV": 3.82, "highest_filled_state_shares": {"Si": 0.0, "O": 0.96, "Hf": 0.04, "P": 0.0, "Ta": 0.0}, "lowest_empty_state_shares": {"Si": 0.0, "O": 0.38, "Hf": 0.22, "P": 0.01, "Ta": 0.39}, "threshold_shift_V": -0.501, "largest_force_left_eV_per_angstrom": 0.111, "dopants": {"P": {"effective_coordination_number": 3.84, "oxygen_bond_angstrom": 1.539, "share_of_its_oxygens_on_Si": 0.05, "share_of_its_oxygens_on_Hf": 0.57}, "Ta": {"effective_coordination_number": 4.72, "oxygen_bond_angstrom": 1.907, "share_of_its_oxygens_on_Si": 0.1, "share_of_its_oxygens_on_Hf": 0.6}}, "Si_O_Si_bridges": 47, "oxygens_on_one_Si": 2, "O_O_bonds": 0}, "structure_from_the_learned_potentials": {"cell_angstrom": [10.5, 10.5, 30.0], "elements": "Si O Si Si Si O O O O Si O O Si O O O O O Si O O Si O O Si Si O Si O Si O O O O Si O O Si O Si O O O Si Si O Si Si Si O Si O O O Si O O O O O O O O Si O O O O O Si O O Hf O Hf O O O O O O Hf O O O Hf Hf O Hf O O Hf Hf Hf O O Hf O Hf O O Hf Hf Hf O Hf O O O Hf O O Hf Hf Hf O O O O O O Hf O O Hf O O O O O O O O O O Hf O O Hf Hf O O O O O O O O O P O P O O O P O O P Ta O P O O Ta O O P O O O O", "tags": "0000100111000100000111001101100111011011100001101100001110011011110010002212121222122121222221112111211221222211221221211221112222211111121111111111111111111111111111111111", "positions_angstrom": [[8.664, 9.329, 6.129], [10.185, 8.838, 6.068], [7.684, 6.596, 5.982], [7.259, 2.282, 8.408], [8.855, 8.543, 10.945], [2.057, 10.131, 6.05], [5.978, 1.662, 7.614], [2.669, 5.299, 10.89], [6.65, 2.656, 15.098], [2.786, 2.373, 8.983], [9.453, 3.037, 5.135], [3.985, 9.291, 7.525], [4.941, 5.082, 6.155], [10.235, 0.148, 9.128], [10.035, 4.465, 7.384], [1.264, 8.725, 8.113], [8.048, 9.364, 7.649], [1.68, 3.224, 8.181], [7.469, 8.053, 8.448], [9.84, 6.914, 14.458], [3.55, 7.282, 9.259], [1.741, 9.838, 12.226], [6.226, 5.941, 5.638], [8.746, 0.332, 5.518], [5.27, 4.348, 9.067], [3.848, 6.313, 10.533], [8.416, 2.32, 7.292], [9.193, 0.821, 10.206], [4.159, 3.182, 9.22], [5.539, 1.998, 6.068], [4.389, 0.881, 5.798], [0.57, 6.172, 12.234], [10.149, 8.168, 10.037], [7.815, 1.365, 9.599], [3.386, 0.126, 6.839], [2.181, 1.956, 10.415], [0.404, 4.91, 9.83], [2.026, 5.938, 6.002], [8.822, 10.132, 11.252], [4.483, 8.852, 11.821], [6.759, 3.71, 8.987], [6.88, 1.986, 5.145], [7.811, 8.13, 5.38], [4.512, 8.522, 8.826], [0.859, 4.606, 8.298], [10.01, 2.002, 10.926], [1.014, 2.102, 11.523], [1.22, 8.806, 6.492], [1.135, 5.014, 11.284], [5.163, 5.392, 10.3], [9.922, 4.499, 5.755], [8.8, 5.603, 5.36], [1.813, 5.718, 7.603], [5.887, 7.891, 8.307], [10.354, 7.389, 13.021], [4.393, 1.79, 14.322], [3.332, 9.723, 12.56], [4.932, 5.23, 7.758], [3.539, 5.602, 5.536], [1.696, 9.605, 10.609], [1.231, 0.853, 12.553], [0.9, 5.006, 5.239], [4.782, 9.323, 10.282], [0.621, 9.311, 9.438], [7.622, 8.073, 10.043], [8.932, 7.735, 12.309], [4.967, 3.49, 5.844], [1.839, 7.519, 5.749], [0.843, 8.7, 12.978], [8.409, 1.913, 5.721], [7.998, 6.759, 7.596], [3.024, 1.074, 8.082], [6.395, 5.282, 23.339], [7.507, 3.532, 23.049], [4.795, 0.175, 20.782], [10.228, 0.029, 22.851], [8.471, 0.053, 20.173], [7.838, 1.783, 24.863], [7.383, 5.777, 17.237], [5.029, 1.779, 24.815], [10.227, 3.525, 22.847], [3.731, 0.029, 24.438], [5.745, 8.805, 12.94], [2.259, 0.028, 23.046], [7.508, 0.034, 23.049], [5.452, 5.595, 17.866], [1.143, 1.779, 23.328], [6.381, 5.132, 21.237], [1.145, 8.779, 23.331], [2.587, 8.78, 24.861], [2.586, 1.782, 24.854], [8.983, 3.529, 24.436], [1.145, 5.278, 23.329], [10.363, 3.698, 20.732], [0.804, 1.654, 21.1], [8.622, 3.086, 19.834], [6.396, 8.783, 23.337], [6.012, 9.025, 21.215], [0.003, 6.844, 20.6], [1.148, 3.24, 19.115], [4.979, 0.032, 22.855], [7.824, 5.397, 19.786], [0.351, 4.191, 17.509], [8.982, 0.031, 24.438], [7.84, 5.28, 24.865], [2.268, 1.52, 19.445], [10.281, 1.78, 24.807], [5.029, 5.28, 24.814], [2.257, 7.029, 23.047], [6.393, 1.782, 23.338], [2.99, 10.287, 20.174], [5.966, 0.03, 19.128], [3.732, 7.028, 24.439], [3.729, 3.529, 24.438], [10.411, 10.313, 20.535], [10.226, 7.028, 22.847], [5.029, 8.779, 24.811], [3.727, 5.044, 19.318], [2.586, 5.279, 24.86], [10.292, 8.699, 18.931], [9.894, 5.229, 18.949], [8.985, 7.029, 24.439], [7.839, 8.785, 24.864], [6.205, 1.938, 21.048], [4.973, 3.829, 20.68], [3.821, 2.198, 20.462], [4.978, 7.03, 22.854], [10.281, 5.277, 24.804], [4.978, 3.529, 22.856], [2.258, 3.531, 23.042], [10.281, 8.774, 24.807], [9.573, 4.739, 16.036], [0.717, 8.671, 21.245], [8.498, 7.373, 20.145], [2.13, 0.094, 15.299], [7.046, 8.664, 19.578], [1.105, 5.222, 21.235], [7.507, 7.033, 23.054], [7.407, 1.576, 19.423], [4.088, 0.409, 15.792], [3.81, 6.884, 17.762], [6.134, 4.005, 18.992], [2.009, 5.251, 17.43], [6.202, 6.909, 19.155], [9.098, 5.254, 21.268], [1.804, 6.847, 19.372], [4.622, 8.929, 15.178], [0.462, 2.348, 16.496], [1.084, 3.61, 12.117], [2.76, 6.071, 18.53], [4.041, 7.302, 11.786], [6.437, 1.674, 16.364], [5.09, 6.662, 14.101], [6.278, 2.099, 12.592], [8.058, 9.185, 17.818], [9.504, 8.762, 17.618], [5.048, 1.972, 16.941], [2.826, 0.92, 17.514], [5.642, 2.546, 13.813], [1.034, 0.63, 16.73], [7.564, 1.894, 17.354], [5.7, 8.184, 14.39], [6.264, 0.282, 15.776], [9.539, 7.373, 16.987], [8.558, 6.216, 15.739], [5.189, 4.132, 13.658], [0.57, 0.568, 18.701], [5.679, 5.294, 14.587], [10.169, 9.741, 16.6], [7.194, 5.35, 14.514], [5.092, 5.018, 15.948], [7.023, 7.95, 15.041]]}, "structure_after_r2SCAN": {"cell_angstrom": [10.5, 10.5, 30.0], "elements": "Si O Si Si Si O O O O Si O O Si O O O O O Si O O Si O O Si Si O Si O Si O O O O Si O O Si O Si O O O Si Si O Si Si Si O Si O O O Si O O O O O O O O Si O O O O O Si O O Hf O Hf O O O O O O Hf O O O Hf Hf O Hf O O Hf Hf Hf O O Hf O Hf O O Hf Hf Hf O Hf O O O Hf O O Hf Hf Hf O O O O O O Hf O O Hf O O O O O O O O O O Hf O O Hf Hf O O O O O O O O O P O P O O O P O O P Ta O P O O Ta O O P O O O O", "tags": "0000100111000100000111001101100111011011100001101100001110011011110010002212121222122121222221112111211221222211221221211221112222211111121111111111111111111111111111111111", "positions_angstrom": [[8.664, 9.329, 6.129], [10.185, 8.838, 6.068], [7.684, 6.596, 5.982], [7.259, 2.282, 8.408], [8.888, 8.557, 10.965], [2.057, 10.131, 6.05], [5.978, 1.662, 7.614], [2.734, 5.377, 11.0], [7.29, 3.085, 15.318], [2.799, 2.384, 8.974], [9.453, 3.037, 5.135], [3.985, 9.291, 7.525], [4.941, 5.082, 6.155], [10.222, 0.163, 9.113], [10.035, 4.465, 7.384], [1.264, 8.725, 8.113], [8.048, 9.364, 7.649], [1.68, 3.224, 8.181], [7.469, 8.053, 8.448], [10.224, 7.156, 14.514], [3.565, 7.301, 9.33], [1.855, 9.925, 12.141], [6.226, 5.941, 5.638], [8.746, 0.332, 5.518], [5.282, 4.358, 9.068], [3.933, 6.352, 10.606], [8.416, 2.32, 7.292], [9.201, 0.839, 10.21], [4.171, 3.191, 9.214], [5.539, 1.998, 6.068], [4.389, 0.881, 5.798], [0.59, 6.209, 12.223], [10.214, 8.211, 10.091], [7.818, 1.381, 9.608], [3.386, 0.126, 6.839], [2.201, 2.005, 10.413], [0.475, 4.934, 9.839], [2.026, 5.938, 6.002], [8.821, 10.148, 11.246], [4.616, 8.936, 11.794], [6.767, 3.717, 8.97], [6.88, 1.986, 5.145], [7.811, 8.13, 5.38], [4.512, 8.522, 8.826], [0.859, 4.606, 8.298], [10.036, 2.01, 10.925], [1.037, 2.147, 11.522], [1.22, 8.806, 6.492], [1.188, 5.053, 11.301], [5.204, 5.395, 10.304], [9.922, 4.499, 5.755], [8.8, 5.603, 5.36], [1.813, 5.718, 7.603], [5.887, 7.891, 8.307], [10.483, 7.492, 12.979], [5.047, 2.258, 14.473], [3.431, 9.785, 12.493], [4.932, 5.23, 7.758], [3.539, 5.602, 5.536], [1.774, 9.716, 10.526], [1.31, 0.906, 12.541], [0.9, 5.006, 5.239], [4.837, 9.372, 10.232], [0.645, 9.354, 9.431], [7.68, 8.054, 10.039], [9.011, 7.78, 12.351], [4.967, 3.49, 5.844], [1.839, 7.519, 5.749], [0.973, 8.776, 12.86], [8.409, 1.913, 5.721], [7.998, 6.759, 7.596], [3.024, 1.074, 8.082], [7.177, 5.714, 23.607], [8.288, 3.964, 23.317], [5.564, 0.607, 21.054], [11.01, 0.462, 23.119], [9.211, 0.493, 20.377], [8.619, 2.215, 25.131], [8.093, 6.14, 17.517], [5.81, 2.212, 25.083], [11.009, 3.957, 23.115], [4.512, 0.462, 24.706], [5.918, 9.082, 12.827], [3.04, 0.461, 23.314], [8.29, 0.467, 23.317], [6.176, 6.008, 18.176], [1.925, 2.212, 23.596], [7.138, 5.558, 21.508], [1.927, 9.212, 23.599], [3.368, 9.213, 25.129], [3.367, 2.214, 25.122], [9.764, 3.962, 24.704], [1.926, 5.71, 23.597], [11.134, 4.108, 21.011], [1.579, 2.074, 21.364], [9.41, 3.507, 20.065], [7.177, 9.216, 23.605], [6.79, 9.459, 21.479], [0.751, 7.279, 20.878], [1.916, 3.659, 19.384], [5.761, 0.465, 23.123], [8.576, 5.829, 20.072], [1.134, 4.651, 17.824], [9.764, 0.464, 24.706], [8.621, 5.713, 25.133], [3.034, 1.902, 19.679], [11.062, 2.213, 25.075], [5.811, 5.713, 25.082], [3.039, 7.462, 23.315], [7.174, 2.215, 23.606], [3.764, 10.708, 20.442], [6.72, 0.476, 19.399], [4.513, 7.461, 24.707], [4.51, 3.962, 24.706], [11.139, 10.755, 20.795], [11.007, 7.461, 23.115], [5.81, 9.212, 25.079], [4.475, 5.492, 19.633], [3.368, 5.712, 25.128], [10.996, 9.073, 19.124], [10.655, 5.692, 19.205], [9.766, 7.462, 24.707], [8.62, 9.218, 25.132], [6.974, 2.371, 21.323], [5.726, 4.243, 20.973], [4.592, 2.621, 20.669], [5.759, 7.462, 23.122], [11.062, 5.71, 25.072], [5.759, 3.962, 23.124], [3.04, 3.964, 23.31], [11.062, 9.207, 25.075], [10.328, 5.079, 16.302], [1.451, 9.119, 21.494], [9.243, 7.807, 20.45], [2.71, 0.704, 15.454], [7.812, 9.095, 19.842], [1.858, 5.644, 21.498], [8.289, 7.466, 23.322], [8.13, 2.04, 19.658], [4.674, 0.901, 15.944], [4.576, 7.354, 18.107], [6.879, 4.401, 19.285], [2.778, 5.724, 17.742], [6.973, 7.336, 19.413], [9.862, 5.67, 21.537], [2.569, 7.314, 19.687], [5.045, 9.487, 15.137], [1.144, 2.811, 16.828], [1.107, 3.649, 12.12], [3.524, 6.536, 18.852], [4.268, 7.354, 11.828], [7.017, 2.136, 16.6], [5.556, 7.101, 14.303], [6.956, 2.686, 12.788], [8.748, 9.502, 18.019], [10.211, 9.141, 17.817], [5.63, 2.508, 17.127], [3.5, 1.256, 17.734], [6.296, 3.048, 14.024], [1.682, 1.084, 16.974], [8.152, 2.342, 17.586], [6.096, 8.686, 14.352], [6.824, 0.727, 16.064], [10.286, 7.781, 17.102], [9.272, 6.5, 16.023], [5.792, 4.619, 13.96], [1.309, 0.975, 18.981], [6.242, 5.814, 14.864], [10.838, 10.178, 16.842], [7.756, 5.903, 14.821], [5.697, 5.555, 16.248], [7.466, 8.641, 14.872]]}, "run_times": ["melt and quench of 2 cells with the learned potential PET-MAD, 64 runs (172 atoms): 2,113 to 5,304 s each on 4 vCPUs (AMD EPYC, Intel Xeon).", "r²SCAN relaxation, 128 runs (172 atoms): 117 to 1,075 s each on 16 vCPUs (AMD EPYC, Intel Xeon).", "HSE06 single point, 4 runs (172 atoms): 440 to 732 s each on 16 vCPUs (AMD EPYC, Intel Xeon)."]}